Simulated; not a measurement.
{"material": "amorphous Ta₀.₇Si₀.₃O₁.₄₃N₀.₆₁ on InAlAs₂", "family": "amorphous insulators on silicon, germanium and other cubic channels", "design": {"channel": "InAlAs2", "host": "Ta", "guest": "Si", "share": 0.3, "nitrogen": 0.3}, "what": "one periodic stack of amorphous Ta₀.₇Si₀.₃O₁.₄₃N₀.₆₁ and InAlAs₂(001), with two interfaces", "formula": "Al24In24Ta33As40N31O76Si14", "method": "A stack is periodic, with two abrupt interfaces on InAlAs₂(001), and has no native oxide, interlayer, hydrogen or fixed charge. Both of the channel's faces end in Al and In. The insulator has just enough extra anions to take the electrons of the faces' cut bonds. The channel is an unstrained, ordered cell of eight atoms, and not a random alloy. The insulator was melted and quenched between the faces by the learned potential PET-MAD, with every mass set to 25 u, under restraints that keep the channel whole, its back bonds free of anions, the anions apart and the film unpolarised. Then r²SCAN relaxed it for up to about eight steps at one k-point, with the channel's inner planes held, and lined up the two sides by the potentials at their atoms. The insulator's edges are medians over 6 cells of the glass alone, which PET-MAD quenched and r²SCAN relaxed. They are from PBE0 with 1/ε∞ of exact exchange, in one snapshot of PET-MAD's zero-point and 300 K vibrations. The channel's edges are HSE06's at r²SCAN's lattice, with the valence edge raised as spin–orbit coupling raises r²SCAN's. The code is our DFT code, but for the channel's lattice and spin–orbit shift and the glass's ε∞, which are VASP's.", "check_against_measurements": {"summary": "This method failed its check, against internal photoemission from one group on 12 channels and photoemission from seven groups on silicon. Between channels, a change in the insulator's conduction edge over the channel's valence edge was 0.68 eV off (root mean square), where 0.5 was allowed and predicting no change gives 0.70. A change of insulator was 0.69 eV off for electrons, against 0.64, and 0.87 for holes, against 0.92. Without silica, both were about twice as far off as predicting no change. Against internal photoemission, the conduction edges of insulators other than silica lay 0.5 eV too low on silicon, on average, and 0.5 eV too high on germanium. Barriers for holes were 0.7 eV too high on average, and Al₂O₃'s and HfO₂'s on silicon 0.9 to 2.3 eV too high. Nine of the alloy channels weren't compared, SiGe among them. The channel's gap, which the barrier for electrons subtracts, is unchecked, as are the density, the permittivity and the bonds.", "properties": {}}, "caveats": ["The potential feels no long-range field, and it sets where the ions near the interface end up, and so the interface's dipole. Melting eight pairs again in r²SCAN moved their mean barriers by up to 0.7 eV, and the standard errors leave that out.", "A stack has a gap if r²SCAN gives it over 0.3 eV at its one k-point. The others are averaged in, and the mean is unsound if they are the majority.", "By our own rule, a cell is partly crystallised if its cations' strongest Bragg peak is over half a perfect crystal's. Glassy ones have 0.15 to 0.4 of it, and some lie between.", "The hybrid's gaps of these glasses can miss those of real films by about 2 eV either way. Silica's is 9.9 eV against a measured 8.9 (Afanas'ev and Stesmans, 2000)."], "this_stack": {"electron_barrier_ev": 0.888, "hole_barrier_ev": 2.086, "r2scan_gap_at_one_k_point_ev": 1.529}, "mean_of_all_stacks": {"electron_barrier_ev": 0.884, "hole_barrier_ev": 2.088, "percent_with_a_gap": 100.0}, "partly_crystallised": false, "strongest_bragg_peak_of_the_cations": 0.173, "mean_atom_of_the_channel_faces": {"bonds_to_insulator_anions": 2.062, "bonds_to_insulator_cations": 0.25, "bonds_along_the_face": 0.0, "share_with_under_four_bonds": 0.125}, "largest_force_left_ev_angstrom": 0.078, "quench_ps": 13.8, "structure_from_learned_potential": {"lattice_angstrom": [[11.771, 0.0, 0.0], [0.0, 11.771, 0.0], [0.0, 0.0, 33.049]], "sites_fractional": [["Al", 0.0113, 0.0469, 0.44], ["In", 0.2583, 0.2644, 0.4306], ["Al", 0.9839, 0.5168, 0.4453], ["In", 0.2425, 0.7342, 0.444], ["Al", 0.5426, 0.079, 0.4561], ["In", 0.7827, 0.3133, 0.4317], ["Al", 0.4607, 0.4795, 0.4643], ["In", 0.7488, 0.7729, 0.4389], ["As", 0.1001, 0.3879, 0.3992], ["As", 0.3998, 0.1252, 0.3994], ["As", 0.1111, 0.8833, 0.4058], ["As", 0.3956, 0.6205, 0.4051], ["As", 0.5997, 0.3891, 0.3988], ["As", 0.8806, 0.1404, 0.3952], ["As", 0.5993, 0.8934, 0.4032], ["As", 0.8873, 0.6431, 0.3975], ["Al", 0.0046, 0.2569, 0.3533], ["In", 0.2552, 0.0006, 0.3576], ["Al", 0.0056, 0.7584, 0.3552], ["In", 0.2532, 0.5053, 0.3574], ["Al", 0.505, 0.2533, 0.3545], ["In", 0.7435, 0.9957, 0.3559], ["Al", 0.5024, 0.754, 0.3583], ["In", 0.7502, 0.506, 0.356], ["As", 0.1142, 0.125, 0.3116], ["As", 0.3858, 0.375, 0.3116], ["As", 0.1142, 0.625, 0.3116], ["As", 0.3858, 0.875, 0.3116], ["As", 0.6142, 0.125, 0.3116], ["As", 0.8858, 0.375, 0.3116], ["As", 0.6142, 0.625, 0.3116], ["As", 0.8858, 0.875, 0.3116], ["Al", 0.0, 0.0, 0.2671], ["In", 0.25, 0.25, 0.2671], ["Al", 0.0, 0.5, 0.2671], ["In", 0.25, 0.75, 0.2671], ["Al", 0.5, 0.0, 0.2671], ["In", 0.75, 0.25, 0.2671], ["Al", 0.5, 0.5, 0.2671], ["In", 0.75, 0.75, 0.2671], ["As", 0.1142, 0.375, 0.2226], ["As", 0.3858, 0.125, 0.2226], ["As", 0.1142, 0.875, 0.2226], ["As", 0.3858, 0.625, 0.2226], ["As", 0.6142, 0.375, 0.2226], ["As", 0.8858, 0.125, 0.2226], ["As", 0.6142, 0.875, 0.2226], ["As", 0.8858, 0.625, 0.2226], ["Al", 0.0, 0.25, 0.1781], ["In", 0.25, 0.0, 0.1781], ["Al", 0.0, 0.75, 0.1781], ["In", 0.25, 0.5, 0.1781], ["Al", 0.5, 0.25, 0.1781], ["In", 0.75, 0.0, 0.1781], ["Al", 0.5, 0.75, 0.1781], ["In", 0.75, 0.5, 0.1781], ["As", 0.1142, 0.125, 0.1336], ["As", 0.3858, 0.375, 0.1336], ["As", 0.1142, 0.625, 0.1336], ["As", 0.3858, 0.875, 0.1336], ["As", 0.6142, 0.125, 0.1336], ["As", 0.8858, 0.375, 0.1336], ["As", 0.6142, 0.625, 0.1336], ["As", 0.8858, 0.875, 0.1336], ["Al", 0.0046, 0.999, 0.0897], ["In", 0.2569, 0.2403, 0.0885], ["Al", 0.0028, 0.4985, 0.0918], ["In", 0.2554, 0.7499, 0.086], ["Al", 0.4885, 0.0099, 0.0892], ["In", 0.7483, 0.2496, 0.0855], ["Al", 0.5113, 0.4958, 0.0868], ["In", 0.7549, 0.7418, 0.0915], ["As", 0.1199, 0.3774, 0.0501], ["As", 0.3766, 0.1185, 0.0385], ["As", 0.1157, 0.8822, 0.0434], ["As", 0.4136, 0.6376, 0.0418], ["As", 0.6092, 0.3651, 0.0376], ["As", 0.9017, 0.1262, 0.0418], ["As", 0.6239, 0.8871, 0.0537], ["As", 0.8865, 0.6152, 0.0487], ["Al", 0.0145, 0.2659, 0.9983], ["In", 0.1923, 0.0392, 0.9875], ["Al", 0.9939, 0.748, 0.0059], ["In", 0.2868, 0.4786, 0.0132], ["Al", 0.47, 0.2469, 0.9816], ["In", 0.7951, 0.9528, 0.0114], ["Al", 0.5434, 0.7785, 0.9993], ["In", 0.7789, 0.4724, 0.0006], ["N", 0.0047, 0.0993, 0.6362], ["O", 0.7467, 0.7325, 0.6124], ["O", 0.8112, 0.1028, 0.5609], ["O", 0.0365, 0.7726, 0.5346], ["Si", 0.878, 0.3864, 0.6458], ["Ta", 0.9078, 0.8678, 0.7161], ["Ta", 0.9015, 0.1632, 0.8569], ["N", 0.7071, 0.897, 0.8356], ["Si", 0.5442, 0.6817, 0.8694], ["O", 0.6963, 0.0742, 0.4684], ["O", 0.1291, 0.5852, 0.7215], ["N", 0.2386, 0.9607, 0.634], ["O", 0.4145, 0.303, 0.7079], ["O", 0.5143, 0.5505, 0.882], ["O", 0.5354, 0.3432, 0.7775], ["O", 0.1135, 0.0936, 0.5429], ["N", 0.3301, 0.3423, 0.8934], ["N", 0.2562, 0.1563, 0.6767], ["O", 0.1036, 0.6133, 0.8978], ["O", 0.2557, 0.6115, 0.57], ["O", 0.0738, 0.6577, 0.9765], ["O", 0.1079, 0.1457, 0.4624], ["Ta", 0.6868, 0.5792, 0.6065], ["Ta", 0.945, 0.9032, 0.9248], ["N", 0.3629, 0.6394, 0.6487], ["O", 0.7814, 0.712, 0.7894], ["Ta", 0.3515, 0.086, 0.6373], ["O", 0.4795, 0.0354, 0.585], ["O", 0.48, 0.5091, 0.7271], ["Ta", 0.4165, 0.6689, 0.548], ["O", 0.4913, 0.8819, 0.9674], ["O", 0.3014, 0.9783, 0.539], ["Ta", 0.8913, 0.4245, 0.8205], ["O", 0.6231, 0.3384, 0.7052], ["O", 0.4253, 0.0071, 0.7474], ["O", 0.9334, 0.0472, 0.8941], ["O", 0.4721, 0.987, 0.4882], ["O", 0.2084, 0.3787, 0.5403], ["N", 0.6138, 0.2518, 0.5586], ["Ta", 0.7312, 0.513, 0.4987], ["N", 0.2681, 0.2142, 0.7592], ["Ta", 0.4902, 0.337, 0.6008], ["O", 0.4278, 0.5712, 0.5053], ["Ta", 0.5448, 0.9244, 0.7142], ["O", 0.3467, 0.9829, 0.923], ["O", 0.3957, 0.8128, 0.5898], ["O", 0.7536, 0.5463, 0.5539], ["N", 0.0013, 0.7582, 0.7436], ["N", 0.5984, 0.4201, 0.4927], ["O", 0.5769, 0.6982, 0.821], ["O", 0.7229, 0.0897, 0.629], ["Ta", 0.7327, 0.0121, 0.7887], ["O", 0.2562, 0.7282, 0.9392], ["O", 0.0934, 0.056, 0.7278], ["Si", 0.2817, 0.2648, 0.7108], ["O", 0.2437, 0.8032, 0.6941], ["N", 0.2295, 0.5012, 0.9528], ["O", 0.6856, 0.6424, 0.4741], ["Si", 0.0438, 0.1547, 0.5068], ["O", 0.2033, 0.3756, 0.7034], ["O", 0.8463, 0.2904, 0.8926], ["N", 0.9659, 0.4227, 0.6834], ["O", 0.9817, 0.3034, 0.8333], ["O", 0.806, 0.8695, 0.4905], ["O", 0.5306, 0.3523, 0.9474], ["Ta", 0.2476, 0.5465, 0.6221], ["Ta", 0.6493, 0.2078, 0.673], ["O", 0.5042, 0.1172, 0.9569], ["O", 0.9384, 0.0661, 0.4914], ["Si", 0.9879, 0.6501, 0.8749], ["O", 0.0257, 0.5309, 0.5494], ["N", 0.6246, 0.6391, 0.6628], ["O", 0.361, 0.4193, 0.617], ["Ta", 0.8781, 0.1706, 0.6137], ["Ta", 0.4814, 0.3946, 0.897], ["N", 0.6543, 0.7429, 0.8956], ["N", 0.4622, 0.7825, 0.7042], ["N", 0.9233, 0.7573, 0.9005], ["Ta", 0.3559, 0.8362, 0.6487], ["O", 0.432, 0.3397, 0.541], ["Si", 0.6719, 0.8899, 0.8862], ["Ta", 0.9343, 0.6677, 0.7847], ["O", 0.0483, 0.2831, 0.7548], ["O", 0.2006, 0.851, 0.8645], ["N", 0.0287, 0.8818, 0.6772], ["O", 0.0194, 0.7038, 0.8301], ["O", 0.4973, 0.7846, 0.5211], ["O", 0.4286, 0.757, 0.8758], ["Si", 0.311, 0.3296, 0.5139], ["N", 0.8572, 0.4458, 0.4681], ["N", 0.4447, 0.9658, 0.6615], ["Ta", 0.222, 0.3461, 0.936], ["Si", 0.4817, 0.9933, 0.9384], ["O", 0.4746, 0.1573, 0.8202], ["N", 0.9064, 0.3559, 0.9755], ["O", 0.0002, 0.102, 0.8142], ["Ta", 0.0591, 0.3864, 0.5663], ["Ta", 0.7722, 0.7092, 0.9385], ["N", 0.9095, 0.5292, 0.8642], ["O", 0.2896, 0.1916, 0.5101], ["Ta", 0.4557, 0.9309, 0.5397], ["N", 0.5188, 0.2027, 0.6331], ["O", 0.1277, 0.6474, 0.6428], ["Ta", 0.1114, 0.725, 0.6932], ["N", 0.9337, 0.323, 0.6004], ["Ta", 0.6277, 0.1062, 0.5834], ["O", 0.2618, 0.7288, 0.5072], ["Si", 0.1632, 0.6249, 0.9421], ["Ta", 0.7791, 0.0103, 0.5095], ["Ta", 0.108, 0.1431, 0.7741], ["O", 0.5992, 0.4325, 0.6179], ["N", 0.8531, 0.9819, 0.7523], ["N", 0.7595, 0.1349, 0.8333], ["N", 0.8829, 0.8277, 0.9766], ["O", 0.0848, 0.6036, 0.4714], ["Ta", 0.3616, 0.1028, 0.7858], ["O", 0.2955, 0.1631, 0.5874], ["O", 0.0095, 0.278, 0.5222], ["Si", 0.7094, 0.7582, 0.6599], ["N", 0.3399, 0.382, 0.4686], ["Si", 0.5539, 0.2987, 0.5148], ["O", 0.1266, 0.2071, 0.9678], ["O", 0.6619, 0.708, 0.9807], ["O", 0.6393, 0.9806, 0.5429], ["O", 0.767, 0.9178, 0.9209], ["Si", 0.5116, 0.3762, 0.7313], ["N", 0.8138, 0.5533, 0.9401], ["O", 0.5609, 0.9675, 0.8983], ["O", 0.6429, 0.1353, 0.7703], ["O", 0.5357, 0.6113, 0.5782], ["Ta", 0.4811, 0.6316, 0.6887], ["O", 0.3316, 0.3124, 0.9805], ["O", 0.1367, 0.4261, 0.6145], ["N", 0.9519, 0.5071, 0.7734], ["O", 0.5269, 0.2082, 0.4811], ["Si", 0.6675, 0.7897, 0.8027], ["O", 0.8178, 0.7544, 0.6906], ["O", 0.6188, 0.0791, 0.7007], ["Ta", 0.0595, 0.4315, 0.7259], ["Ta", 0.1214, 0.656, 0.5255], ["O", 0.0686, 0.3755, 0.9137], ["N", 0.6319, 0.8785, 0.763], ["Ta", 0.1154, 0.0284, 0.6686], ["O", 0.8064, 0.4976, 0.6316], ["O", 0.0882, 0.9388, 0.9453], ["Ta", 0.6246, 0.2471, 0.8131], ["O", 0.7454, 0.3651, 0.8097], ["O", 0.5765, 0.3087, 0.8647], ["O", 0.2245, 0.0515, 0.8072], ["Ta", 0.3057, 0.8344, 0.9005], ["Si", 0.2511, 0.1041, 0.5463], ["O", 0.6547, 0.8782, 0.6711], ["Ta", 0.9126, 0.4111, 0.9217], ["N", 0.8026, 0.2637, 0.6575]]}, "structure_after_r2scan": {"lattice_angstrom": [[11.771, 0.0, 0.0], [0.0, 11.771, 0.0], [0.0, 0.0, 33.049]], "sites_fractional": [["Al", 0.0108, 0.0394, 0.4388], ["In", 0.254, 0.256, 0.4308], ["Al", 0.9816, 0.5086, 0.4462], ["In", 0.2403, 0.7267, 0.4459], ["Al", 0.5417, 0.0654, 0.4551], ["In", 0.781, 0.3026, 0.4329], ["Al", 0.4621, 0.4643, 0.4642], ["In", 0.7439, 0.76, 0.4388], ["As", 0.099, 0.3821, 0.3997], ["As", 0.3992, 0.1214, 0.3993], ["As", 0.1112, 0.8764, 0.4063], ["As", 0.3938, 0.6154, 0.4064], ["As", 0.5994, 0.3834, 0.4], ["As", 0.8795, 0.1346, 0.3949], ["As", 0.598, 0.8856, 0.4031], ["As", 0.8867, 0.6371, 0.3981], ["Al", 0.0024, 0.2542, 0.3532], ["In", 0.2532, 0.9981, 0.3576], ["Al", 0.0031, 0.7552, 0.3553], ["In", 0.2511, 0.503, 0.3578], ["Al", 0.5027, 0.2513, 0.3544], ["In", 0.7405, 0.9916, 0.3558], ["Al", 0.4985, 0.7494, 0.3579], ["In", 0.7474, 0.5025, 0.3562], ["As", 0.1142, 0.125, 0.3116], ["As", 0.3858, 0.375, 0.3116], ["As", 0.1142, 0.625, 0.3116], ["As", 0.3858, 0.875, 0.3116], ["As", 0.6142, 0.125, 0.3116], ["As", 0.8858, 0.375, 0.3116], ["As", 0.6142, 0.625, 0.3116], ["As", 0.8858, 0.875, 0.3116], ["Al", 0.0, 0.0, 0.2671], ["In", 0.25, 0.25, 0.2671], ["Al", 0.0, 0.5, 0.2671], ["In", 0.25, 0.75, 0.2671], ["Al", 0.5, 0.0, 0.2671], ["In", 0.75, 0.25, 0.2671], ["Al", 0.5, 0.5, 0.2671], ["In", 0.75, 0.75, 0.2671], ["As", 0.1142, 0.375, 0.2226], ["As", 0.3858, 0.125, 0.2226], ["As", 0.1142, 0.875, 0.2226], ["As", 0.3858, 0.625, 0.2226], ["As", 0.6142, 0.375, 0.2226], ["As", 0.8858, 0.125, 0.2226], ["As", 0.6142, 0.875, 0.2226], ["As", 0.8858, 0.625, 0.2226], ["Al", 0.0, 0.25, 0.1781], ["In", 0.25, 0.0, 0.1781], ["Al", 0.0, 0.75, 0.1781], ["In", 0.25, 0.5, 0.1781], ["Al", 0.5, 0.25, 0.1781], ["In", 0.75, 0.0, 0.1781], ["Al", 0.5, 0.75, 0.1781], ["In", 0.75, 0.5, 0.1781], ["As", 0.1142, 0.125, 0.1336], ["As", 0.3858, 0.375, 0.1336], ["As", 0.1142, 0.625, 0.1336], ["As", 0.3858, 0.875, 0.1336], ["As", 0.6142, 0.125, 0.1336], ["As", 0.8858, 0.375, 0.1336], ["As", 0.6142, 0.625, 0.1336], ["As", 0.8858, 0.875, 0.1336], ["Al", 0.0042, 0.9976, 0.0898], ["In", 0.2567, 0.2397, 0.0884], ["Al", 0.0021, 0.4983, 0.0916], ["In", 0.255, 0.7491, 0.0865], ["Al", 0.4897, 0.0083, 0.0887], ["In", 0.7472, 0.2499, 0.0859], ["Al", 0.5109, 0.495, 0.0869], ["In", 0.7535, 0.7433, 0.0914], ["As", 0.1155, 0.3731, 0.0499], ["As", 0.3727, 0.1125, 0.0385], ["As", 0.1117, 0.8757, 0.0438], ["As", 0.4108, 0.6357, 0.0421], ["As", 0.6044, 0.3605, 0.038], ["As", 0.8981, 0.1226, 0.0424], ["As", 0.6208, 0.8841, 0.0521], ["As", 0.8815, 0.6117, 0.0488], ["Al", 0.0094, 0.259, 0.9986], ["In", 0.1858, 0.031, 0.9886], ["Al", 0.99, 0.7409, 0.006], ["In", 0.2823, 0.4762, 0.0143], ["Al", 0.4636, 0.2374, 0.9821], ["In", 0.7906, 0.951, 0.0099], ["Al", 0.5388, 0.7715, 0.9989], ["In", 0.7736, 0.4673, 0.0014], ["N", 0.0016, 0.0792, 0.6377], ["O", 0.7455, 0.7115, 0.6136], ["O", 0.8083, 0.0863, 0.5612], ["O", 0.0382, 0.7566, 0.5386], ["Si", 0.877, 0.3667, 0.647], ["Ta", 0.9022, 0.846, 0.7167], ["Ta", 0.8985, 0.1497, 0.8574], ["N", 0.7017, 0.8817, 0.8359], ["Si", 0.5375, 0.6697, 0.8697], ["O", 0.6963, 0.0602, 0.4673], ["O", 0.1265, 0.5654, 0.7232], ["N", 0.2351, 0.9387, 0.6349], ["O", 0.4131, 0.2804, 0.7088], ["O", 0.5079, 0.5391, 0.8827], ["O", 0.5308, 0.3209, 0.7787], ["O", 0.1122, 0.076, 0.5417], ["N", 0.325, 0.3293, 0.8953], ["N", 0.2543, 0.1357, 0.677], ["O", 0.0991, 0.604, 0.8992], ["O", 0.2555, 0.5911, 0.5711], ["O", 0.0727, 0.6509, 0.9778], ["O", 0.1058, 0.1378, 0.4621], ["Ta", 0.6859, 0.5588, 0.6068], ["Ta", 0.9404, 0.8911, 0.925], ["N", 0.3616, 0.6182, 0.6495], ["O", 0.7795, 0.6946, 0.7911], ["Ta", 0.3454, 0.0638, 0.6371], ["O", 0.4786, 0.0162, 0.5848], ["O", 0.4795, 0.487, 0.7281], ["Ta", 0.4148, 0.6509, 0.5487], ["O", 0.4846, 0.8732, 0.9667], ["O", 0.3014, 0.9611, 0.5386], ["Ta", 0.8871, 0.4058, 0.8223], ["O", 0.6223, 0.3167, 0.7064], ["O", 0.424, 0.9873, 0.7472], ["O", 0.9276, 0.0388, 0.8963], ["O", 0.4708, 0.9701, 0.4864], ["O", 0.2055, 0.3599, 0.5403], ["N", 0.6119, 0.2359, 0.5601], ["Ta", 0.7289, 0.5004, 0.4995], ["N", 0.2655, 0.1922, 0.7597], ["Ta", 0.4885, 0.3191, 0.6017], ["O", 0.4291, 0.5559, 0.5055], ["Ta", 0.5421, 0.9044, 0.7143], ["O", 0.3411, 0.9739, 0.9217], ["O", 0.3925, 0.7922, 0.5915], ["O", 0.755, 0.5288, 0.5548], ["N", 0.9965, 0.7369, 0.744], ["N", 0.5981, 0.4043, 0.4939], ["O", 0.5741, 0.6822, 0.8216], ["O", 0.7205, 0.071, 0.6294], ["Ta", 0.7299, 0.9957, 0.7886], ["O", 0.2553, 0.7199, 0.9404], ["O", 0.0887, 0.0375, 0.7284], ["Si", 0.2796, 0.2436, 0.7114], ["O", 0.2407, 0.7816, 0.6959], ["N", 0.2282, 0.4947, 0.9536], ["O", 0.6829, 0.6301, 0.4753], ["Si", 0.0418, 0.1408, 0.5065], ["O", 0.2021, 0.3556, 0.7048], ["O", 0.8438, 0.2821, 0.8913], ["N", 0.9638, 0.403, 0.6849], ["O", 0.9831, 0.2884, 0.834], ["O", 0.8035, 0.8547, 0.4907], ["O", 0.525, 0.3428, 0.948], ["Ta", 0.2448, 0.5259, 0.6233], ["Ta", 0.6473, 0.1874, 0.6735], ["O", 0.4951, 0.1086, 0.9564], ["O", 0.9372, 0.0533, 0.4904], ["Si", 0.9846, 0.6387, 0.8753], ["O", 0.0262, 0.5152, 0.5514], ["N", 0.6197, 0.6198, 0.663], ["O", 0.359, 0.3992, 0.6186], ["Ta", 0.876, 0.1516, 0.6138], ["Ta", 0.4764, 0.3825, 0.8974], ["N", 0.6454, 0.7323, 0.8966], ["N", 0.4604, 0.7617, 0.7052], ["N", 0.9178, 0.7461, 0.9], ["Ta", 0.3537, 0.8148, 0.6494], ["O", 0.4304, 0.3234, 0.5421], ["Si", 0.6656, 0.8775, 0.8863], ["Ta", 0.9318, 0.6475, 0.786], ["O", 0.0479, 0.2636, 0.7562], ["O", 0.1908, 0.8379, 0.8665], ["N", 0.025, 0.8597, 0.678], ["O", 0.0189, 0.6892, 0.8302], ["O", 0.497, 0.7677, 0.5227], ["O", 0.4219, 0.7458, 0.8743], ["Si", 0.3106, 0.3135, 0.5143], ["N", 0.8564, 0.4365, 0.4691], ["N", 0.4426, 0.9449, 0.6612], ["Ta", 0.218, 0.3383, 0.9379], ["Si", 0.4753, 0.9847, 0.9375], ["O", 0.4732, 0.1335, 0.8212], ["N", 0.898, 0.3465, 0.9762], ["O", 0.9981, 0.0857, 0.816], ["Ta", 0.0577, 0.3692, 0.5672], ["Ta", 0.7665, 0.7014, 0.939], ["N", 0.9069, 0.5175, 0.8638], ["O", 0.2901, 0.1751, 0.5103], ["Ta", 0.4569, 0.916, 0.5378], ["N", 0.5181, 0.1836, 0.6336], ["O", 0.1258, 0.6275, 0.6436], ["Ta", 0.1081, 0.7044, 0.694], ["N", 0.9341, 0.3044, 0.6022], ["Ta", 0.6261, 0.0886, 0.5835], ["O", 0.2624, 0.7136, 0.5093], ["Si", 0.1609, 0.6174, 0.9429], ["Ta", 0.7785, 0.9966, 0.5083], ["Ta", 0.1072, 0.1227, 0.7751], ["O", 0.5961, 0.415, 0.62], ["N", 0.8513, 0.9625, 0.7527], ["N", 0.7554, 0.1172, 0.8345], ["N", 0.8773, 0.819, 0.9769], ["O", 0.0821, 0.5942, 0.4727], ["Ta", 0.3607, 0.0811, 0.7863], ["O", 0.2911, 0.1428, 0.5876], ["O", 0.0038, 0.2613, 0.5236], ["Si", 0.7065, 0.7367, 0.6607], ["N", 0.3409, 0.3678, 0.4695], ["Si", 0.553, 0.2834, 0.5159], ["O", 0.1225, 0.2001, 0.9687], ["O", 0.6565, 0.6983, 0.9812], ["O", 0.6367, 0.9679, 0.5413], ["O", 0.7618, 0.9035, 0.9211], ["Si", 0.5102, 0.3538, 0.7323], ["N", 0.8116, 0.5461, 0.9408], ["O", 0.5577, 0.9592, 0.8982], ["O", 0.6417, 0.1187, 0.7706], ["O", 0.5349, 0.5917, 0.5784], ["Ta", 0.4782, 0.6099, 0.6899], ["O", 0.3267, 0.3068, 0.9822], ["O", 0.1363, 0.4039, 0.6153], ["N", 0.9494, 0.4863, 0.7751], ["O", 0.5271, 0.1903, 0.4831], ["Si", 0.6652, 0.7731, 0.8033], ["O", 0.8143, 0.7296, 0.6914], ["O", 0.6187, 0.0581, 0.7012], ["Ta", 0.0577, 0.4115, 0.7274], ["Ta", 0.1208, 0.6405, 0.5273], ["O", 0.0633, 0.3696, 0.916], ["N", 0.6305, 0.8596, 0.7629], ["Ta", 0.1101, 0.0062, 0.6698], ["O", 0.8043, 0.4774, 0.633], ["O", 0.0819, 0.9286, 0.9463], ["Ta", 0.6221, 0.228, 0.8152], ["O", 0.7394, 0.3481, 0.8113], ["O", 0.5681, 0.2909, 0.8654], ["O", 0.2235, 0.0286, 0.8071], ["Ta", 0.3012, 0.8242, 0.9004], ["Si", 0.2497, 0.0866, 0.5456], ["O", 0.6539, 0.8578, 0.6718], ["Ta", 0.9076, 0.402, 0.9226], ["N", 0.8003, 0.2446, 0.6574]]}, "definitions": "The barrier for holes is the channel's valence edge less the insulator's, and that for electrons is the insulator's conduction edge less the channel's. By our own rule, the glass's valence edge passes over one filled level for every 20 anions, which in oxides usually puts it 0.2 to 0.7 eV under the highest, and with nitrogen can put it further. Its conduction edge passes over up to as many empty levels that are spread over fewer than ten atoms.", "run_times": ["r²SCAN and HSE06 on the channel's crystal in our DFT code (8 atoms): 322 s on 16 vCPUs (Intel Xeon).", "melt, quench and vibrations of the glass with PET-MAD, 6 runs (104 atoms): 2,142 to 2,829 s each on 4 vCPUs (AMD EPYC).", "r²SCAN relaxation of the glass in our DFT code, 6 runs (104 atoms): 184 to 1,040 s each on 16 vCPUs (AMD EPYC, Intel Xeon).", "levels of the glass in our DFT code, once with HSE06 and twice with dielectric-dependent PBE0, 6 runs (104 atoms): 223 to 390 s each on 16 vCPUs (AMD EPYC, Intel Xeon).", "melt and quench of the insulator on the channel with PET-MAD, 10 runs (242 atoms): 664 to 1,554 s each on 16 vCPUs (AMD EPYC, Intel Xeon).", "r²SCAN relaxation of the stack in our DFT code, 10 runs (242 atoms): 220 to 844 s each on 16 vCPUs (AMD EPYC, Intel Xeon)."]}